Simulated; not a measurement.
{"formula": "C7H14N4OS", "space_group": "P-1", "property": "spin–orbit splittings at the band edges", "method": {"name": "r²SCAN with spin–orbit coupling", "program": "dft", "known_error": "In our tests on 11 semiconductors with no atom heavier than tellurium, r²SCAN's split-off energies were typically 5% under the measured ones (in Carrier and Wei, arXiv:cond-mat/0403409), while its gaps are usually too narrow, and its spin splittings have had only one test against measurement (Sakano et al., arXiv:1205.3005)."}, "notes": ["The bands, and so the gap, were made self-consistent with spin–orbit coupling, with no atom moved.", "The crystal has an inversion, which with time reversal keeps every level twofold, so no band's spins are split.", "Coordinates of k are in the reciprocal axes of the conventional cell.", "The remaining notes are on the crystal's structure and ground state.", "In a crystal of molecules, the gap in r²SCAN+rVV10 was typically 35 to 45% narrower than by G₀W₀ in our tests."], "structure": {"cell": {"a": 5.701, "b": 8.753, "c": 10.597, "alpha": 71.57, "beta": 75.76, "gamma": 85.81}, "sites": [["C", "2i", 0.0376, 0.2324, 0.2229], ["C", "2i", 0.0898, 0.7878, 0.0829], ["C", "2i", 0.1264, 0.284, 0.3243], ["C", "2i", 0.2643, 0.8563, 0.1383], ["C", "2i", 0.2896, 0.8776, 0.3604], ["C", "2i", 0.3398, 0.3881, 0.2789], ["C", "2i", 0.4364, 0.4369, 0.379], ["H", "2i", 0.0045, 0.7841, 0.331], ["H", "2i", 0.048, 0.8858, 0.7308], ["H", "2i", 0.0624, 0.6585, 0.1334], ["H", "2i", 0.0862, 0.1533, 0.9036], ["H", "2i", 0.0946, 0.6819, 0.819], ["H", "2i", 0.1652, 0.8073, 0.974], ["H", "2i", 0.1873, 0.2246, 0.1389], ["H", "2i", 0.2645, 0.8825, 0.5547], ["H", "2i", 0.2926, 0.9853, 0.0851], ["H", "2i", 0.3355, 0.541, 0.3999], ["H", "2i", 0.3478, 0.437, 0.9955], ["H", "2i", 0.4118, 0.3399, 0.4755], ["H", "2i", 0.3738, 0.5283, 0.6619], ["H", "2i", 0.4414, 0.799, 0.1223], ["O", "2i", 0.3737, 0.4632, 0.8947], ["N", "2i", 0.0241, 0.2477, 0.4535], ["N", "2i", 0.1726, 0.8313, 0.2841], ["N", "2i", 0.1788, 0.8432, 0.4964], ["N", "2i", 0.4269, 0.4364, 0.1483], ["S", "2i", 0.4411, 0.0274, 0.7008]], "relaxed_in": "r²SCAN+rVV10", "starting_structure": "a measured one from the Crystallography Open Database"}, "values": {"r²SCAN_gap_without_the_coupling_eV": 2.78, "r²SCAN_gap_with_the_coupling_eV": 2.78, "valence_top_at": "Γ", "conduction_bottom_at": "zone-boundary point k = (0.5, 0.5, 0.5)", "valence_spin_splitting_meV": 0, "valence_spin_splitting_coefficient_α_eV_Å": 0, "conduction_spin_splitting_meV": 0, "conduction_spin_splitting_coefficient_α_eV_Å": 0}, "ground_state": {"method": "r²SCAN+rVV10", "program": "dft", "energy_above_hull_meV_per_atom": 237, "magnetic_order": "none"}, "notes_on_the_results": {"notes": ["Without the coupling, neither edge is a threefold level that lies clear of the other bands, so no split-off energy is given."]}, "run_times": {"this_property": ["r²SCAN single point, 2 runs (54 atoms): 7 s (24 k-points) and 18 s (96 k-points) on 16 vCPUs (AMD EPYC).", "r²SCAN single point with band energies, 3 runs (54 atoms, 24 k-points): from 8 s (bands at 15 k-points) to 14 s (bands at 84 k-points) on 16 vCPUs (AMD EPYC), summing to 32 s.", "r²SCAN+SOC single point with band energies (54 atoms, 24 k-points, with a search for the band edges over many further k-points): 23 s on 16 vCPUs (AMD EPYC).", "Together these used 21 vCPU-minutes."]}}